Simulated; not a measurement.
{"material": "amorphous La₄₈Hf₄₄Zr₈ oxide", "nominal_atomic_percent": {"Hf": 15.94, "La": 17.39, "O": 63.77, "Zr": 2.9}, "how_its_cells_were_made": "The learned potential PET-MAD-S 1.6 cooled 6 melts of about 101 atoms (starting temperature 4400 to 4500 K) at 97 to 99 K/ps, with its pressure corrected to DFT's, to 45% of their starting temperature, and then to 300 K in a few ps. VASP, in r²SCAN+rVV10 without spin, then relaxed each glass's atoms and volume at 0 K. Springs kept the hot anions from pairing. So fast a quench leaves more disorder than a real glass has, and the composition may really crystallise or unmix.", "cell": "Number 6 of 6. One cell's values scatter about the glass's.", "atoms_in_the_cell": {"Hf": 16, "La": 18, "O": 65, "Zr": 3}, "structure": {"method": "A learned potential's quench, last relaxed in r²SCAN+rVV10 by our DFT code.", "cubic_cell_side_angstrom": 11.394, "positions_angstrom": {"Hf": [[8.2, 3.54, 8.22], [0.44, 8.87, 7.81], [8.93, 11.25, 8.13], [1.75, 4.17, 4.13], [1.29, 6.95, 10.5], [3.28, 2.96, 0.12], [5.99, 9.14, 3.04], [9.55, 3.61, 2.59], [5.39, 1.37, 8.71], [6.25, 6.72, 6.88], [7.81, 6.08, 4.02], [5.21, 0.4, 0.59], [7.67, 6.48, 0.92], [4.31, 6.19, 1.57], [1.12, 10.03, 4.63], [8.34, 2.36, 5.26]], "La": [[3.64, 0.97, 4.19], [10.52, 5.35, 6.04], [0.45, 1.07, 2.12], [3.73, 8.58, 8.2], [3.16, 7.11, 4.84], [8.45, 0.1, 3.1], [9.38, 8.88, 5.41], [5.59, 5.21, 9.83], [10.46, 9.7, 11.13], [2.44, 4.26, 7.8], [1.9, 0.28, 9.7], [2.5, 9.29, 1.44], [0.04, 6.63, 2.58], [6.19, 10.58, 6.18], [9.05, 6.81, 9.1], [6.54, 9.25, 10.45], [11.04, 3.41, 10.33], [0.1, 1.46, 6.47]], "O": [[8.48, 8.03, 11.27], [7.95, 7.02, 5.88], [9.13, 1.94, 9.4], [10.52, 7.48, 7.13], [2.04, 6.54, 8.65], [1.42, 2.34, 0.22], [4.78, 5.36, 7.5], [4.71, 4.28, 0.8], [8.14, 9.57, 7.49], [4.36, 2.45, 7.23], [7.02, 3.28, 6.5], [7.06, 0.75, 7.82], [6.5, 10.41, 1.61], [7.42, 5.42, 8.06], [4.43, 7.82, 2.78], [5.03, 8.2, 6.22], [8.53, 10.72, 10.1], [4.25, 1.79, 1.72], [1.64, 8.38, 3.55], [7.43, 9.71, 4.32], [7.71, 2.79, 3.15], [0.59, 8.12, 0.75], [3.04, 6.96, 0.24], [6.41, 5.24, 2.4], [0.37, 5.42, 11.17], [9.25, 0.59, 6.24], [7.83, 5.31, 10.75], [1.05, 2.23, 8.59], [2.07, 11.0, 3.0], [6.81, 1.74, 1.06], [8.87, 4.42, 4.56], [0.04, 4.22, 2.88], [9.91, 4.73, 8.7], [4.76, 10.28, 4.12], [1.93, 0.24, 5.6], [10.77, 10.43, 3.65], [2.89, 5.43, 2.83], [5.99, 5.64, 5.09], [1.96, 2.33, 3.43], [9.6, 2.74, 0.76], [9.06, 5.54, 2.1], [9.57, 3.08, 6.76], [6.95, 0.93, 4.83], [5.01, 3.02, 4.08], [4.31, 10.09, 0.07], [10.0, 1.92, 3.82], [11.24, 10.0, 6.26], [9.79, 6.97, 4.16], [7.35, 7.63, 2.74], [5.8, 7.02, 0.3], [4.57, 10.89, 8.2], [11.07, 7.94, 9.62], [1.89, 9.34, 9.28], [9.48, 0.15, 1.01], [1.02, 10.94, 0.3], [2.05, 8.65, 6.46], [3.25, 4.63, 5.5], [6.49, 3.03, 9.34], [4.01, 1.43, 10.45], [6.01, 7.64, 8.81], [6.36, 0.37, 10.38], [3.36, 4.06, 9.91], [0.84, 3.61, 5.92], [0.98, 6.01, 4.74], [10.94, 10.71, 8.72]], "Zr": [[5.15, 3.89, 5.92], [5.92, 3.23, 2.32], [8.3, 1.2, 11.13]]}}, "density": {"method": "The volume that VASP's r²SCAN+rVV10 gave after the learned potential's quench.", "known_error": "It was 4% from the measured density (root mean square) in 45 oxide glasses and dense films.", "g_per_cm3": 7.49}, "thermal_conductivity": {"method": "Calculated by the harmonic theory of Allen and Feldman, in r²SCAN+rVV10 without spin, by our plane-wave PAW DFT code. That relaxed the cell's atoms again at its volume, to 0.003 eV/Å, and found its force constants by perturbation theory, at 500 eV and Γ. They were interpolated to 4×4×4 wavevectors, with the long-ranged forces of the Born charges. A mode's diffusivity sums its couplings to the others by the heat flux, and we gave that sum's delta function a Gaussian's standard deviation of 0.92 meV, which is four spacings of the lower half of the modes. The modes have Bose–Einstein statistics, and the structure is frozen at every temperature. Anharmonicity, the long free paths of sound waves, any electrons' heat and a film's interfaces are left out.", "known_error": "It usually reads low, and it failed its check on films. For about 55 bulk oxide glasses at room temperature, it gave a median 0.8 of the measured value, and 0.65 to 1.1 for eight in ten. About a quarter of those were measured as diffusivities, which we multiplied by our own heat capacities. For 19 oxide and nitride films the median was 0.8 too, but that range was 0.5 to 1.6, and it predicted the changes between one laboratory's films no better than assuming none. In–Zn and In–Ga–Zn oxides read 0.45 to 0.75, and no oxide of Hf or Zr could be checked. Other temperatures are nearly unchecked, and the cold values can be much lower still, as Si₃N₄'s was at 100 K.", "cautions": ["Some of these results are doubtful; see the notes after them."], "at_300_k_w_per_m_k": 0.775, "along_x_y_and_z_at_300_k_w_per_m_k": [0.751, 0.784, 0.791], "by_temperature_w_per_m_k": {"100 K": 0.415, "150 K": 0.559, "200 K": 0.66, "250 K": 0.728, "300 K": 0.775, "400 K": 0.832, "500 K": 0.862, "600 K": 0.88}, "notes_on_the_results": {"cautions": ["In this cell, the Bragg reflections are near or over our limit for a glass, so there may be some crystalline order."]}}, "dielectric_response": {"method": "Perturbation theory in r²SCAN+rVV10 by our DFT code, on a shifted 2×2×2 mesh, with the ions' part from the harmonic modes at Γ. One soft mode can dominate that part in a cell.", "known_error": "These weren't themselves checked against measurements. In 356 oxide cells both constants were a median 2% above those of a method in VASP, whose static constant erred by about 25% against measured oxides. That one was 1.6 to 1.8 times too high for five of nine films with much La or Zr, and only 0.4 to 0.6 of the four highest measured constants, those of Nb₂O₅, SrTa₂O₆, LaLuO₃ and a bismuth borate.", "electronic_dielectric_constant": 4.31, "static_dielectric_constant": 22.0, "mean_born_charges_e": {"Hf": 4.81, "La": 4.18, "O": -2.57, "Zr": 5.03}}, "run_times": ["r²SCAN+rVV10 relaxation, perturbation theory with a field and Allen–Feldman sums in our DFT code (102 atoms): 875 s on 16 vCPUs (AMD EPYC)."]}